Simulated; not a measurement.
{"formula": "C22H46N6S2", "space_group": "P-1", "property": "relaxed structure and formation energy", "method": {"name": "r²SCAN+rVV10", "program": "dft", "known_error": "On molecular and organic crystals with hydrogen in our tests, none with a Hubbard U, it put 14 formation energies 0.1 eV per atom below their measured enthalpies, and made volumes 5% too small, on average. Its competing phases and elements may have used any of our builds. Put on one zero, their energies agreed within 0.13 meV per atom in nine of ten, but about one magnetic run in fifty ended in another state."}, "notes": ["The hull is built from a list of measured and predicted phases of these elements, in the same method. Most of those were relaxed by a learned potential and then loosely by DFT, which in a few left the potential's cell as it was.", "The formation energy leaves out zero-point energy, which matters with so much hydrogen, and in our tests those of compounds rich in N–H bonds lay 0.06 to 0.19 eV per atom below their measured enthalpies.", "The cohesive energy is relative to free atoms, and not to free molecules.", "An organic compound can lie far above the hull and still keep, since its bonds change only over high barriers.", "The groups are judged by their atoms' distances, and leave out bonds to metals.", "A label such as C1 counts that element's sites, in the structure's order.", "The formation energy is relative to graphite, H₂ molecules, N₂ molecules and orthorhombic S₈.", "Our list of phases has no other structure of this formula, so none was compared.", "In a crystal of molecules, the gap in r²SCAN+rVV10 was typically 35 to 45% narrower than by G₀W₀ in our tests."], "structure": {"cell": {"a": 7.346, "b": 9.462, "c": 9.157, "alpha": 84.48, "beta": 76.93, "gamma": 80.67}, "sites": [["C", "2i", 0.0054, 0.2966, 0.1208], ["C", "2i", 0.1185, 0.8022, 0.9177], ["C", "2i", 0.1731, 0.3633, 0.576], ["C", "2i", 0.1876, 0.3023, 0.0036], ["C", "2i", 0.1773, 0.2047, 0.6277], ["C", "2i", 0.2002, 0.1098, 0.4982], ["C", "2i", 0.3034, 0.7998, 0.8032], ["C", "2i", 0.3127, 0.398, 0.045], ["C", "2i", 0.3432, 0.5465, 0.4343], ["C", "2i", 0.4257, 0.0656, 0.2575], ["C", "2i", 0.4651, 0.4081, 0.6307], ["H", "2i", 0.0401, 0.2591, 0.2299], ["H", "2i", 0.073, 0.5947, 0.8659], ["H", "2i", 0.0425, 0.9117, 0.9216], ["H", "2i", 0.0439, 0.1896, 0.7049], ["H", "2i", 0.0765, 0.1347, 0.4468], ["H", "2i", 0.0917, 0.387, 0.4878], ["H", "2i", 0.0988, 0.4316, 0.6689], ["H", "2i", 0.1532, 0.3405, 0.8949], ["H", "2i", 0.1474, 0.7707, 0.0296], ["H", "2i", 0.2076, -0.0034, 0.5373], ["H", "2i", 0.2467, 0.5105, 0.046], ["H", "2i", 0.2645, 0.1934, -0.0103], ["H", "2i", 0.2577, 0.6274, 0.5113], ["H", "2i", 0.2696, 0.5438, 0.3434], ["H", "2i", 0.2743, 0.8276, 0.6907], ["H", "2i", 0.2887, 0.1692, 0.6902], ["H", "2i", 0.3383, 0.3659, 0.1574], ["H", "2i", 0.3818, 0.6905, 0.8007], ["H", "2i", 0.3874, 0.934, 0.9422], ["H", "2i", 0.3839, 0.484, 0.7145], ["H", "2i", 0.4273, 0.2198, 0.4006], ["H", "2i", 0.4497, 0.3918, 0.9668], ["H", "2i", 0.4853, 0.3021, 0.6883], ["N", "2i", 0.3608, 0.4044, 0.5128], ["N", "2i", 0.3701, 0.1316, 0.3868], ["N", "2i", 0.4155, 0.9009, 0.8355], ["S", "2i", 0.3043, 0.943, 0.2133]], "relaxed_in": "r²SCAN+rVV10", "before_relaxation": {"source": "a measured one from the Crystallography Open Database", "space_group": "P-1", "cell": {"a": 7.509, "b": 9.448, "c": 9.458, "alpha": 85.89, "beta": 76.88, "gamma": 82.6}, "sites": [["C", "2i", 0.0038, 0.2948, 0.1222], ["C", "2i", 0.1207, 0.8053, 0.9133], ["C", "2i", 0.1804, 0.3557, 0.5747], ["C", "2i", 0.1816, 0.2997, 0.0083], ["C", "2i", 0.1847, 0.1966, 0.616], ["C", "2i", 0.2059, 0.1041, 0.4867], ["C", "2i", 0.3013, 0.8028, 0.8024], ["C", "2i", 0.3081, 0.3974, 0.045], ["C", "2i", 0.3448, 0.5438, 0.4409], ["C", "2i", 0.4285, 0.0617, 0.2537], ["C", "2i", 0.4694, 0.4061, 0.6234], ["H", "2i", 0.034, 0.2676, 0.2199], ["H", "2i", 0.057, 0.6055, 0.8691], ["H", "2i", 0.06, 0.897, 0.919], ["H", "2i", 0.076, 0.1802, 0.6802], ["H", "2i", 0.098, 0.1287, 0.4396], ["H", "2i", 0.108, 0.378, 0.501], ["H", "2i", 0.124, 0.4153, 0.658], ["H", "2i", 0.151, 0.3334, 0.912], ["H", "2i", 0.151, 0.7779, 0.009], ["H", "2i", 0.212, 0.002, 0.5198], ["H", "2i", 0.245, 0.498, 0.056], ["H", "2i", 0.246, 0.201, 0], ["H", "2i", 0.27, 0.6154, 0.5126], ["H", "2i", 0.277, 0.5399, 0.3656], ["H", "2i", 0.277, 0.8261, 0.7069], ["H", "2i", 0.282, 0.1654, 0.6689], ["H", "2i", 0.33, 0.37, 0.143], ["H", "2i", 0.368, 0.7077, 0.7993], ["H", "2i", 0.393, 0.9304, 0.916], ["H", "2i", 0.4, 0.4714, 0.6987], ["H", "2i", 0.421, 0.2004, 0.3915], ["H", "2i", 0.422, 0.395, 0.972], ["H", "2i", 0.487, 0.3168, 0.6678], ["N", "2i", 0.3639, 0.4011, 0.5109], ["N", "2i", 0.3743, 0.1278, 0.3796], ["N", "2i", 0.4152, 0.9043, 0.8343], ["S", "2i", 0.3086, 0.9376, 0.2082]]}}, "values": {"formation_energy_eV_per_atom": -0.155, "energy_above_hull_meV_per_atom": 94, "cohesive_energy_eV_per_atom": 4.26, "band_gap_eV": 4.28, "gap_is_direct": false, "least_direct_gap_eV": 4.31, "density_g_per_cm3": 1.25, "volume_Å3_per_atom": 8.03, "magnetic_order": "none", "covalent_groups_of_non_metals_per_formula_unit": {"C22H46N6S2": 1}, "dimensions_of_bonding": 0, "is_polar": false, "nearest_neighbours_Å": {"H–N": 1.02, "C–H": 1.09, "C–N": 1.34, "C–S": 1.7}, "neighbours": {"C1, C2, C4 and C5": "2 H at 1.09 to 1.10 Å (106 to 107° apart) and 2 C at 1.52 to 1.53 Å (C–C–C 112 to 113°)", "C3, C6, C7, C9 and C11": "2 H at 1.09 to 1.11 Å (106 to 108° apart), 1 N at 1.45 to 1.47 Å and 1 C at 1.51 to 1.53 Å (N–C–C 110 to 114°)", "C8": "3 H (2 at 1.09 and 1 at 1.10 Å) and 1 C at 1.52 Å", "C10": "2 N at 1.34 Å (117° apart) and 1 S at 1.70 Å", "H1, H2, H3, H4, H5, H6, H7, H8, H9, H10, H11, H12, H13, H14, H15, H16, H17, H18, H20, H22 and H23": "1 C at 1.09 to 1.11 Å", "H19": "1 N at 1.02 Å, facing 1 S at 2.42 Å (N–H···S 164°)", "H21": "1 N at 1.02 Å, facing 1 N at 2.05 Å (N–H···N 141°)", "N1": "3 C (2 at 1.46 and 1 at 1.47 Å)", "N2 and N3": "1 H at 1.02 Å and 2 C at 1.34 to 1.45 Å (C–N–C 124°)", "S": "1 C at 1.70 Å"}, "lowest_mixture_of_other_formulas": [{"formula": "CH4", "space_group": "I-43m", "share_of_atoms": 0.395, "formation_energy_eV_per_atom": -0.258, "structure_is_from": "the Materials Project"}, {"formula": "(NH4)2S", "space_group": "Fm-3m", "share_of_atoms": 0.289, "formation_energy_eV_per_atom": -0.377, "structure_is_from": "OQMD"}, {"formula": "C", "share_of_atoms": 0.21}, {"formula": "NH3", "space_group": "P2_13", "share_of_atoms": 0.105, "formation_energy_eV_per_atom": -0.365, "structure_is_from": "the Materials Project"}], "energy_above_that_mixture_meV_per_atom": 94}, "measured": ["Measured at 173 K: a = 7.509 Å, b = 9.448 Å, c = 9.458 Å, α = 85.89°, β = 76.88° and γ = 82.60° (Paisner et al., Crystal Growth & Design, 2010; COD 4501868). The relaxed volume is 5.7% smaller. In the measured cell, the relaxed fractional coordinates put every atom but H within 0.14 Å of its measured place, and every H within 0.31 Å. A measured place of H is often rough, above all where it was found with X-rays, which hardly see H and put it too near the atom that it is bonded to."], "notes_on_the_results": {"notes": ["DFT reaches this structure both by itself and after a learned potential has taken the relaxation's first steps. No distortion of lower symmetry was looked for, except any that an order of spins or orbitals brings, so the crystal may be unstable against one.", "Its volume ends 6% smaller than in the measured structure from which it began. The calculation leaves out thermal and zero-point expansion.", "The strongest bonds, judged by their lengths, form separate C₂₂H₄₆N₆S₂ groups, and the shortest contact between those is H–H at 2.10 Å. Between atoms other than H it is N–S at 3.42 Å.", "No moments survive from a start with parallel spins.", "The band gap is indirect, from the zone-boundary point k = (0, 0, 0.5) to the zone-boundary point k = (0.5, 0.5, 0). The least direct gap lies at the zone-boundary point k = (0.5, 0.5, 0). Here k is in the reciprocal axes of the conventional cell."]}, "run_times": {"relaxation_and_ground_state": ["The learned potential PET-MAD, first guess at the structure, which DFT may not use (76 atoms): 31 s on 4 vCPUs (Intel Xeon).", "r²SCAN+rVV10 single point, 2 runs (76 atoms, 3×3×3 k-mesh, spin-polarised): 17 to 21 s each on 16 vCPUs (AMD EPYC).", "r²SCAN+rVV10 relaxation, 4 runs (76 atoms): from 15 s (3×3×3 k-mesh, 2 steps) to 41 s (3×3×3 k-mesh, 12 steps) on 16 vCPUs (AMD EPYC), summing to 1.7 min.", "r²SCAN+rVV10 single point with band energies, 3 runs (76 atoms, 3×3×3 k-mesh): from 18 s (bands at 30 k-points) to 31 s (bands at 78 k-points) on 16 vCPUs (AMD EPYC), summing to 69 s.", "Together these used 58 vCPU-minutes."]}}